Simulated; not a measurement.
{"formula": "HfTiO4", "space_group": "P2/c", "property": "thermal expansion", "method": {"name": "the quasi-harmonic approximation to first order (Grüneisen's relation), by finite displacements in r²SCAN", "program": "The DFT code for the forces and stresses, with our own scripts for the phonons and their sums", "known_error": "In our test of r²SCAN on 31 insulators without moments, mostly simple and all bonded in three dimensions, which left out unsettled results, the mean coefficient near 300 K was typically 9% from the measured one, and nine in ten were within 20%."}, "notes": ["Wavevectors q are in the reciprocal axes of the conventional cell.", "The values leave out spin–orbit coupling.", "The remaining notes are on the crystal's structure and ground state.", "In a wide-gap oxide of Ti, V, Nb, Ta, Mo or W, the gap in r²SCAN is typically 0 to 15% below the measured edge of absorption, by our tests."], "caution": "Some of these results are doubtful; see the notes after them.", "values": {"mean_linear_expansion_at_300_K_1e-6_per_K": null}, "structure": {"cell": {"a": 4.884, "b": 5.163, "c": 5.021, "beta": 97}, "sites": [["Hf", "2e", 0, 0.2369, 0.25], ["Ti", "2f", 0.5, 0.6971, 0.25], ["O", "4g", 0.2377, 0.0764, 0.5902], ["O", "4g", 0.2544, 0.4355, 0.9944]], "relaxed_in": "r²SCAN", "starting_structure": "a calculated one from the Alexandria database"}, "ground_state": {"method": "r²SCAN", "program": "dft", "energy_above_hull_meV_per_atom": 17, "magnetic_order": "none"}, "notes_on_the_results": {"notes": ["The expansion isn't settled, since at the wavevectors that were sampled some modes change so steeply with strain that by 300 K the terms which this first-order theory leaves out are large. The mode most at fault lies at 71 cm⁻¹, with 77% of its kinetic energy on Hf, and has a Grüneisen parameter of 14.1. Taken at face value it gives a mean linear coefficient of 18.0 × 10⁻⁶/K. The numbers that follow may be far off, and aren't counted as results. The phonons are frozen waves at 4 special wavevectors, in supercells of up to 24 atoms, with the crystal pulled and pushed by up to 0.8%. The wavevectors were chosen from the lattice alone, since none of the learned potentials could guide the choice.", "At 300 K the mean linear coefficient is 18.0 × 10⁻⁶/K: −6.1 along a, 63.2 along b and −8.7 along c. The mean coefficient is 10.3 at 100 K and 15.7 at 200 K. By 400 K its length in one direction has changed by over 1.7%, beyond which this first-order theory isn't trusted. At face value, and if the crystal stays solid, it gives 19.2 at 400 K, 19.8 at 500 K, 20.4 at 700 K, 20.7 at 1000 K, 20.9 at 1300 K and an average of 20.0 from 300 to 1000 K, which isn't counted as a result. The modes and the stiffness are kept as at 0 K, so above 300 K a real crystal's coefficient usually rises further than these do.", "At 300 K the coefficient is the mean Grüneisen parameter, 2.39, times the heat capacity, 2.90 J/(K cm³), over three times the bulk modulus, 128.3 GPa by Reuss's bound, all at the volume that zero-point motion gives at 0 K. The first two multiply to the thermal pressure coefficient, by which the pressure rises at fixed volume: 6.94 MPa/K. The full quasi-harmonic approximation, which lets the crystal soften as it swells, runs away by 300 K. Here the full approximation takes each frequency as a straight line in the strain. In our test on seven cubic crystals, a fifth to a third of its rise over the first-order value came from that simplification.", "The lowest third of the modes, at 174 cm⁻¹ on average and with 47% of their kinetic energy on Hf, have a Grüneisen parameter of 3.95, and add 12.6 × 10⁻⁶/K to the mean coefficient. For the middle third (370 cm⁻¹, 75% on O) those are 1.50 and 3.9, and for the highest (617 cm⁻¹, 91% on O) 0.88 and 1.5. Each parameter may be off by 0.4 or more. Modes with a negative Grüneisen parameter cancel 5% of what the rest adds.", "In so low a symmetry the expansion's principal directions needn't be the cell's axes. The three principal coefficients are −28.1, 19.1 and 63.2 × 10⁻⁶/K at 300 K. The lowest lies at 43° to a, 90° to b and 40° to c, and the highest at 90° to a, 0° to b and 90° to c. At that rate β changes by −2.68° for each 1000 K.", "Zero-point motion changes the static crystal's volume by +0.95%, and warming to 300 K by a further +1.06%, which makes 10.68 Å³ per atom. The bulk modulus, 188.0 GPa in the static crystal, changes far more steeply with that than a crystal's usually does. So it isn't given when warm, and the coefficients, which are divided by it, are less sure. The heat capacity at 300 K is 18.4 J/(K·mol of atoms) at constant volume, and 19.2 at constant pressure.", "The calculated modes' frequencies follow, in cm⁻¹ at the volume of 0 K, with each one's Grüneisen parameter under an even pressure in brackets. At q = (0, 1/2, 0), which stands for 25.0% of the zone: 60 (21), 87 (7.09), 108 (0.38), 111 (−2.10), 126 (11), 128 (6.09), 143 (21), 200 (1.46), 206 (3.21), 233 (−2.76), 248 (4.07), 256 (1.72), 268 (1.83), 289 (1.33), 321 (1.30), 323 (−1.41), 333 (−0.69), 353 (−1.00), 362 (1.56), 375 (0.73), 399 (0.30), 405 (2.20), 481 (0.15), 489 (2.15), 493 (−1.05), 497 (0.40), 509 (2.62), 554 (0.36), 574 (1.77), 575 (0.38), 668 (1.39), 672 (0.94), 679 (1.35), 699 (0.52), 766 (1.77), 787 (0.86). At q = (0, 1/2, 1/2), which stands for 25.0% of the zone: 2 × 100 (6.43), 2 × 122 (2.25), 2 × 168 (4.65), 2 × 200 (5.09), 2 × 240 (1.21), 2 × 258 (−1.04), 2 × 302 (4.99), 2 × 302 (0.70), 2 × 351 (3.19), 2 × 375 (0.86), 2 × 426 (0.14), 2 × 466 (−0.01), 2 × 487 (0.27), 2 × 534 (1.90), 2 × 535 (0.36), 2 × 630 (1.45), 2 × 711 (0.16), 2 × 789 (1.10). At q = (1/2, 1/2, 0), which stands for 25.0% of the zone: 90 (14), 103 (3.88), 119 (1.56), 122 (2.07), 137 (0.78), 161 (1.97), 182 (−0.46), 220 (7.12), 221 (1.66), 237 (−0.41), 262 (3.62), 266 (4.52), 268 (3.38), 296 (0.58), 315 (2.50), 319 (5.99), 346 (1.64), 356 (2.84), 381 (0.76), 382 (−1.73), 423 (0.77), 438 (0.44), 443 (0.30), 451 (0.34), 511 (2.51), 511 (0.94), 525 (−0.17), 530 (2.00), 575 (1.59), 580 (−0.19), 594 (1.28), 625 (0.27), 691 (1.01), 726 (1.23), 776 (0.52), 789 (0.70). At q = (1/2, 1/2, 1/2), which stands for 25.0% of the zone: 2 × 95 (6.91), 2 × 111 (0.24), 2 × 121 (3.17), 2 × 219 (2.66), 2 × 273 (2.34), 2 × 293 (1.52), 2 × 299 (2.75), 2 × 307 (5.00), 2 × 328 (1.68), 2 × 391 (1.17), 2 × 438 (1.42), 2 × 472 (1.59), 2 × 506 (−0.68), 2 × 513 (0.33), 2 × 582 (1.10), 2 × 592 (1.48), 2 × 712 (0.56), 2 × 757 (0.95).", "In DFT the crystal has no imaginary mode at the wavevectors that were calculated for these numbers, at the volume that it has at rest. But in the learned potentials PET-OMAD, PET-MAD and PET-OMat, which relax the structure in place of DFT, the crystal has imaginary modes of 66i and 64i cm⁻¹ at rest or under a slight strain in PET-OMAD and PET-MAD, and doesn't keep its structure in PET-OMat. None of the distortions that DFT tried, which a separate search in learned potentials chose and which were frozen in with nothing relaxed, lowers its energy by as much as 0.3 meV per atom. If it has a very soft mode after all, so few wavevectors miss what that adds. Left out are defects, melting and other changes of phase, and any anharmonicity beyond the modes' shift with strain.", "A separate calculation of its harmonic spectrum, by frozen waves, found no imaginary mode at its own wavevectors."]}, "run_times": {"this_property": ["The learned potential PET-OMAD, relaxation, and quasi-harmonic phonons in supercells (12-atom unit cell): 2.4 min on 4 vCPUs (AMD EPYC).", "The learned potential PET-MAD, relaxation, and quasi-harmonic phonons in supercells (12-atom unit cell): 3.8 min on 4 vCPUs (AMD EPYC).", "The learned potential PET-OMat, relaxation (12 atoms): 13 s on 4 vCPUs (AMD EPYC).", "The learned potential PET-MAD, search for soft phonons and shears in small supercells, with nothing relaxed (12-atom unit cell, 8 irreducible q-points): 46 s on 4 vCPUs (AMD EPYC).", "The learned potential PET-OMat, search for soft phonons and shears in small supercells, with nothing relaxed (12-atom unit cell, 8 irreducible q-points): 33 s on 4 vCPUs (AMD EPYC).", "r²SCAN single point, 345 runs: from 10 s (12 atoms, 168 k-points) to 45 s (24 atoms, 48 k-points) on 4 vCPUs (AMD EPYC), summing to 3.0 h.", "r²SCAN single point, 6 runs: from 7 s (24 atoms, 150 k-points) to 15 s (24 atoms, 144 k-points) on 16 vCPUs (AMD EPYC), summing to 64 s.", "Together these used 13 vCPU-hours."]}}